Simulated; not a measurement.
{"formula": "MnFeCoGe", "space_group": "F-43m", "property": "Bader charges", "method": {"name": "r²SCAN, with Bader's analysis of the density", "program": "our DFT code", "known_error": "In our tests on over 100 crystals, our DFT code's and VASP's mean charges of an element differed by 0.01 e in the median, and by about 0.3 e at most, in perchlorates, where our DFT code's match a calculation with all the electrons."}, "notes": ["A Bader charge is not an oxidation state: in a salt it's usually smaller, and in an alloy it also counts how the atoms share the space.", "Our own script averages the atoms' charges, and gives any maximum of the density on a bond between two like atoms of a non-metal or metalloid to those atoms.", "Electrons between the atoms, as in an electride, count as an atom's unless the density has a maximum there.", "The remaining notes are on the crystal's structure and ground state.", "r²SCAN puts the magnetic metals Cr, Fe and Co too low in energy beside many of their compounds, so one that has been made can seem unstable, most of all where that element is among its competing phases.", "r²SCAN can give a metal moments that are too large, or that the real one lacks, and can choose the wrong order."], "structure": {"cell": {"a": 5.672}, "sites": [["Mn", "4a", 0, 0, 0], ["Fe", "4c", 0.25, 0.25, 0.25], ["Co", "4d", 0.75, 0.75, 0.75], ["Ge", "4b", 0.5, 0.5, 0.5]], "relaxed_in": "r²SCAN", "starting_structure": "a calculated one from the Materials Project"}, "values": {"mean_charges_e": {"Mn": 0.55, "Fe": -0.15, "Co": -0.25, "Ge": -0.15}, "mean_basin_volumes_Å3": {"Mn": 10.0, "Fe": 11.2, "Co": 11.2, "Ge": 13.2}}, "ground_state": {"method": "r²SCAN", "program": "our DFT code", "energy_above_hull_meV_per_atom": 129, "magnetic_order": "ferromagnetic"}, "run_times": {"this_property": ["Our DFT code, r²SCAN single point with Bader charges (4 atoms, 18×18×18 k-mesh, spin-polarised): 66 s on 4 vCPUs (AMD EPYC)."]}}